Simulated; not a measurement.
{"formula": "Sc2O2(SeO3)", "space_group": "P2_1/c", "property": "Seebeck coefficient against doping and temperature", "of": {"carriers": "holes"}, "method": {"name": "Boltzmann equation at a constant relaxation time, on HSE06's bands with spin–orbit coupling, as our own script fitted them to its levels and r²SCAN's", "program": "The DFT code and BoltzTraP2 26.3.1", "known_error": "In our only tests with gaps over 1 eV in r²SCAN, on three oxides and TiCoSb, whose gaps reach 2.2 eV, it fell short of all 14 measured coefficients, typically by a third. Our checks add no k-points between the lines that a note describes, so a value can occasionally be off by several times what they show, above all where many bands cross near an edge, as in a supercell."}, "notes": ["Each mass is that of one parabolic band with as many holes and the same conductivity or Seebeck coefficient.", "The values without an axis are for grains of all orientations side by side. In so low a symmetry the axes are the conductivity's principal ones, which are found anew at each doping and temperature.", "While one sign of carrier conducts, the coefficient depends on how the relaxation time changes with energy, and not on its length. The second set of values has scattering in proportion to the density of states, which in doped crystals missed measurements by more, nearly always falling short, and sometimes had the wrong sign.", "Doping only moves the Fermi level in the static crystal's bands, which is crude at 10²¹ per cm³. Phonon drag and polarons are left out, and whether the crystal can be so doped or so heated isn't calculated.", "The remaining notes are on the crystal's structure and ground state.", "The gap in r²SCAN is typically 20 to 30% too narrow, by our tests."], "caution": "Some of these results are doubtful; see the notes after them.", "values": {"net_doping_per_cm3": [1e+18, 1e+19, 1e+20, 1e+21], "seebeck_coefficient_microvolt_per_K": {"300 K": [700, 502, 307, 137], "600 K": [792, 594, 396, 205], "900 K": [836, 638, 440, 244]}, "seebeck_coefficient_with_scattering_by_density_of_states_microvolt_per_K": {"300 K": [634, 436, 241, 79], "600 K": [737, 538, 342, 157], "900 K": [791, 593, 395, 203]}, "seebeck_coefficient_by_axis_microvolt_per_K": {"best conducting": {"300 K": [714, 516, 321, 146], "600 K": [792, 593, 395, 200], "900 K": [827, 628, 430, 232]}, "second": {"300 K": [681, 483, 289, 129], "600 K": [801, 602, 405, 217], "900 K": [846, 648, 450, 254]}, "third": {"300 K": [688, 489, 293, 117], "600 K": [781, 583, 386, 201], "900 K": [849, 650, 453, 264]}}, "conductivity_over_relaxation_time_1e18_per_ohm_m_s": {"300 K": [0.0044, 0.044, 0.43, 3.6], "600 K": [0.0031, 0.031, 0.31, 2.8], "900 K": [0.0024, 0.024, 0.24, 2.3]}, "conductivity_over_relaxation_time_by_axis_1e18_per_ohm_m_s": {"best conducting": {"300 K": [0.0071, 0.07, 0.7, 6.2], "600 K": [0.0053, 0.053, 0.52, 4.8], "900 K": [0.004, 0.04, 0.4, 3.7]}, "second": {"300 K": [0.0035, 0.035, 0.33, 2.6], "600 K": [0.0023, 0.023, 0.23, 2.1], "900 K": [0.0019, 0.019, 0.19, 1.8]}, "third": {"300 K": [0.0028, 0.028, 0.26, 1.9], "600 K": [0.0017, 0.017, 0.17, 1.5], "900 K": [0.0013, 0.013, 0.13, 1.3]}}, "fermi_level_below_the_valence_band_top_eV": {"300 K": [-0.15, -0.09, -0.03, 0.05], "600 K": [-0.36, -0.24, -0.12, 0.01], "900 K": [-0.6, -0.42, -0.24, -0.05]}, "conductivity_mass_in_electron_masses": {"300 K": [6.4, 6.4, 6.5, 7.9], "600 K": [9.1, 9.1, 9.2, 10], "900 K": [12, 12, 12, 12]}, "seebeck_mass_in_electron_masses": {"300 K": [5.0, 5.0, 5.0, 5.3], "600 K": [5.0, 5.0, 5.0, 5.0], "900 K": [4.7, 4.7, 4.7, 4.6]}, "highest_power_factor_over_relaxation_time_1e10_W_per_m_K2_s": {"300 K": 6.7, "600 K": 12, "900 K": 13}, "doping_at_that_power_factor_per_cm3": {"300 K": 8e+20, "600 K": 1e+21, "900 K": 1e+21}, "seebeck_coefficient_at_that_power_factor_microvolt_per_K": {"300 K": 148, "600 K": 205, "900 K": 244}, "gap_of_these_bands_eV": 5.82}, "structure": {"cell": {"a": 7.9, "b": 5.277, "c": 11.22, "beta": 113.14}, "sites": [["Sc", "4e", 0.0191, 0.0453, 0.1503], ["Sc", "4e", 0.1984, 0.0199, 0.4989], ["Se", "4e", 0.4047, 0.109, 0.8346], ["O", "4e", 0.0365, 0.7498, 0.5323], ["O", "4e", 0.1118, 0.6386, 0.8209], ["O", "4e", 0.2584, 0.1394, 0.9145], ["O", "4e", 0.2672, 0.2341, 0.6867], ["O", "4e", 0.4531, 0.6473, 0.1008]], "relaxed_in": "r²SCAN", "starting_structure": "a calculated one from the Materials Cloud three-dimensional crystals database, as copied in the data set Massive Atomic Diversity"}, "ground_state": {"method": "r²SCAN", "program": "dft", "energy_above_hull_meV_per_atom": 0, "magnetic_order": "none"}, "notes_on_the_results": {"notes": ["The holes are so heavy that they may hop rather than move in bands, which the calculation assumes.", "The bands are r²SCAN's, corrected by a fit to HSE06's own levels at 36 k-points. Near the edges the fit misses a point that is left out of it by about 4 meV, on average.", "The bands have a gap of 5.82 eV, against a gap of 4.69 eV in r²SCAN with spin–orbit coupling.", "Within 0.3 eV of their top, the valence bands have maxima at the zone-boundary point k = (0.5, 0, 0) (one valley), at the zone-boundary point k = (0, 0.5, 0) (one valley, 0.11 eV lower) and at the zone-boundary point k = (0.5, 0, 0) (one valley, shared by 2 bands, 0.19 eV lower). Here k is in the reciprocal axes of the conventional cell. Valleys with a barrier of under 15 meV between them count as one. Where two bands cross, the interpolation can make the crossing look like a valley.", "The sums count the calculated bands' states within 1.2 eV of the band edges, with BoltzTraP2's limit on the Fermi function's argument (fd._FD_XMAX) set to 60. For the second set, our script finds the mean squared velocity at each energy in bins of 0.005 meV, on up to eight randomly shifted k-meshes.", "BoltzTraP2 interpolated the bands from 289 k-points that symmetry leaves distinct, and misses further points near the edges by about 1 meV. The crystal's lattice planes lie up to 10.3 Å apart, so each k-point near a band edge was put on a line of 12 across the zone, at right angles to those planes. As a check, the sums were repeated with lines of half as many, and with a Fourier series that is smoother from one line to the next, each time with other random shifts. That changes the given tables of Seebeck coefficients and conductivities by 4% or less, with a coefficient's size taken as at least 86 μV/K and at most 500.", "The highest power factor is sought among the dopings of 10¹⁷ to 10²¹ per cm³ that give the coefficient the carriers' own sign, and leave the Fermi level within 0.5 eV of the gap. At 600 and 900 K it is still rising at one of those limits."]}, "run_times": {"this_property": ["r²SCAN+SOC single point with band energies, 5 runs (32 atoms, 24 k-points): from 23 s (bands at 6 k-points) to 83 s (bands at 50 k-points) on 16 vCPUs (AMD EPYC), summing to 4.3 min.", "Gaussian-process model of a hybrid's correction to the bands, 3 runs: 1 to 2 s each on 4 vCPUs (AMD EPYC), summing to 4 s.", "HSE06+SOC single point with band energies, 5 runs (32 atoms, 12 k-points, bands at 6 k-points, light settings): 99 s to 2.2 min each on 32 vCPUs (AMD EPYC), summing to 10 min.", "r²SCAN+SOC single point with band energies, 4 runs (32 atoms, 24 k-points): from 51 s to 2.7 min (both of those: bands at 49 k-points) on 16 vCPUs (Intel Xeon), summing to 8.2 min.", "BoltzTraP2, band interpolation and Boltzmann transport, 3 runs (32 atoms, 31 bands): from 40 s to 54 s (both of those: 289 irreducible k-points) on 4 vCPUs (AMD EPYC), summing to 2.5 min.", "BoltzTraP2, band interpolation and search for valleys (32 atoms, 31 bands, 98 irreducible k-points): 3 s on 4 vCPUs (AMD EPYC).", "Together these used 9.0 vCPU-hours."]}}